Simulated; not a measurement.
{"formula": "KMnBi", "space_group": "P4/nmm", "property": "magnetocrystalline anisotropy and orbital moments", "method": {"name": "r²SCAN with spin–orbit coupling, in the projected form, by second variation", "program": "dft", "known_error": "On insulators with first-row d³ or high-spin d⁵ ions in our tests, it missed the measured anisotropy by up to 0.35 meV per magnetic atom. On eight of those in the DFT code, second variation missed by up to 0.13 meV, which was half of that crystal's measured value, and gave the wrong sign for one with a tiny anisotropy. r²SCAN has no unique form for spins that can tilt. On 60 random magnets with small cells, in the DFT code but with older PAW data and coarser k-meshes, the spin–orbit part in its multicollinear form, which we trust less, differed from the projected form's by a median of 21%, and had the other sign for 6. In the projected form, second variation came within 10% of self-consistent runs for 56 of the 58 of those that had both."}, "notes": ["These values belong to the calculated collinear order, which may well not be the real one, and another order would have others.", "In the calculated order, spins are opposed in all of the Mn–Mn pairs at 3.34 Å and in none at 4.72 Å. The real crystal's pattern can be another.", "With so heavy an element, second variation can be a third off a self-consistent result.", "None of the insulators with first-row d³ or high-spin d⁵ ions that we set against measurement had a measured anisotropy over 0.3 meV per magnetic atom. Where the calculated one was larger, PBE and r²SCAN have differed by as much as a factor of two or three.", "The anisotropy is for 0 K, and includes the dipolar energy. We haven't tested the orbital moments against measurements.", "The remaining notes are on the crystal's structure and ground state.", "The ground state's two gaps alone don't show whether spin–orbit coupling has inverted the bands.", "Without spin–orbit coupling, the gap in r²SCAN+rVV10 of a compound of Pb, Bi or Po can be far wider than the real one, as it is in PbTe and Bi₂Te₃.", "With spin–orbit coupling a gap in r²SCAN+rVV10 is usually too narrow, unless the bands are inverted, so it needn't be nearer the real one than the gap without.", "r²SCAN+rVV10 can choose the wrong magnetic order, or give one to a crystal that really has none."], "values": {"anisotropy_constant_MJ_per_m3": 2.72, "anisotropy_energy_meV_per_magnetic_atom": 1.6, "easy_axis": "c", "direction_is_clear_of_the_known_error": true, "orbital_moments_μB": {"spins along c": {"Mn": 0.082}, "spins along a": {"Mn": 0.059}}}, "structure": {"origin_choice": 2, "cell": {"a": 4.718, "c": 8.254}, "sites": [["K", "2c", 0.25, 0.25, 0.346], ["Mn", "2a", 0.75, 0.25, 0], ["Bi", "2c", 0.25, 0.25, 0.8011]], "relaxed_in": "r²SCAN+rVV10", "starting_structure": "a calculated one from the Materials Project"}, "measured": ["The measured direction of the moments is along c, at 8.5 K, by neutron diffraction, on a powder (Schucht et al., Zeitschrift für anorganische und allgemeine Chemie, 1999).", "A measured direction is that of the real order, which may not be the calculated one, and can change with temperature."], "ground_state": {"method": "r²SCAN+rVV10", "program": "dft", "energy_above_hull_meV_per_atom": 0, "magnetic_order": "antiferromagnetic"}, "notes_on_the_results": {"notes": ["Spin–orbit coupling is added to the collinear state by second variation. In r²SCAN the spin moments within atomic spheres are Mn ±4.34 μB. Without spin–orbit coupling, and on a rough k-mesh, the gap is about 1.0 eV.", "The easy axis is c. Spins at right angles to it, along a, cost 1.56 meV per magnetic atom more, so K = 2.72 MJ/m³, to within about 0.10 from the k-points and their smearing.", "In meV per magnetic atom, the energy along a less that along c is made of +1.50 from spin–orbit coupling in second variation and +0.06 from the dipolar fields between the atoms (without a sample's shape). Half the change in each element's spin–orbit energy is K +0.00, Mn +0.29, Bi +0.91. That splits what two elements cause together equally between them, and would add up to the first part if second order were exact.", "Orbital moments are means over a site's atoms, projected on orthogonalised (Löwdin) atomic orbitals, in second variation, and positive where parallel to the atom's spin.", "The dipolar part is summed over the spin density of the run without spin–orbit coupling. It leaves out each atom's field on itself, taking an atom to be all the points that lie nearest to it.", "In its projected form, r²SCAN sees the spin density only along the direction that is being tested, so a tilt of the spins away from that direction has no exchange field.", "The finest k-mesh has 864 points, with a smearing of 0.05 eV. The directions are compared by their free energies at that smearing. The PAW data and the cutoff, of 528 eV, are the defaults of the DFT code."]}, "run_times": {"this_property": ["r²SCAN single point (6 atoms, 108 k-points, spin-polarised): 16 s on 4 vCPUs (Intel Xeon).", "NumPy and SciPy, dipolar sum over the spin density: 5 s on 4 vCPUs (Intel Xeon).", "r²SCAN single point with force-theorem magnetic anisotropy, continued from the converged state (6 atoms, 108 k-points, 864-point k-mesh for the non-self-consistent bands, spin-polarised): 98 s on 4 vCPUs (Intel Xeon).", "Together these used 7.9 vCPU-minutes."]}}